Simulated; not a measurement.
{"material": "amorphous Hf₆₇Zr₃₃ oxide", "family": "optical oxide films and glasses", "design": {"base": "Hf", "second": "Zr", "second_percent": 33, "third": null, "third_percent": 0, "fourth": null, "fourth_percent": 0}, "nominal_atomic_percent": {"Hf": 22.33, "O": 66.67, "Zr": 11.0}, "method": "One cell of this glass, which learned potentials quenched from the melt and DFT then relaxed. One cell's values scatter about the glass's. Springs kept the hot anions from pairing. So fast a quench leaves more disorder than a real glass has, and the composition may really crystallise or unmix. VASP then calculated the cells in r²SCAN+rVV10 at one k-point, without spin. A cell counts as relaxed if no force is over 0.15 eV/Å. A learned potential proposes how the ions follow a strain or a field, and directions in which it slides are pinned. That can leave one cell's modulus a fifth too high. The moduli are Voigt's averages, an upper bound. Neighbours are counted within 1.32 times the cation's usual distance to its three nearest anions, and their means are over the cations. The mean bond length averages each kind of bond's median. The formation energy is from the elements' crystals and molecules, whose runs had their own cutoff and k-meshes, with no correction. The electrons' responses are plain r²SCAN's. The spectrum is of independent electrons on a finer mesh, with the empty bands raised by HSE06's shift. Tauc's line is fitted where α is 30,000 to 200,000 per cm, and no gap is given where it ends well below the cells' lowest transitions. The index is at 633 nm, from ε∞ in a finite field, with that spectrum's dispersion.", "check_against_measurements": {"summary": "Against measurements on dense films and bulk glasses of oxides and oxynitrides, this method's mean error, and its root-mean-square error in a change, were: density 1% low and 5% (45 cases); Young's modulus 18% low and 21% (29 cases); index 1% high and 3% (34 cases); dielectric constant κ 3% low and 37% (76 cases); Tauc gap 13% low and 23% (31 cases, and 1 with no value). Over amorphous materials of all sorts, they were 1% high and 2% for 50 bond lengths, and 1% high and 13% for 53 coordination numbers. No formation energy or thermal conductivity was compared.", "properties": {"density": {"bar": "met", "least_change_taken_as_resolved": "12%"}, "Young's modulus": {"bar": "missed, with an error in a change of 21% (23% among films), against a bar of 11% and 64% for predicting no change", "least_change_taken_as_resolved": "26%"}, "refractive index": {"bar": "missed, with an error in a change of 4.1% among films, against a bar of 3.5% and 19% for predicting no change", "least_change_taken_as_resolved": "7%"}, "dielectric constant κ": {"bar": "missed, with an error in a change of 37% (45% among films), against a bar of 15% and 90% for predicting no change", "least_change_taken_as_resolved": "57%"}, "Tauc gap": {"bar": "missed, with an error in a change of 23%, against a bar of 9% and 39% for predicting no change", "least_change_taken_as_resolved": "26%"}, "mean bond length": {"bar": "missed, with an error in a change of 2.7% among films, against a bar of 2% and 22% for predicting no change", "least_change_taken_as_resolved": "4%"}, "mean coordination number": {"bar": "missed, with an error in a change of 13% (15% among films), against a bar of 10% and 69% for predicting no change", "least_change_taken_as_resolved": "17%"}}}, "known_limit": "In the comparison with measurements, five of nine films with much La or Zr had a calculated κ of 1.6 to 1.8 times the measured one, though two of LaLuO₃ had a third too little. So a rise in κ that comes from adding either may not be real.", "atoms_in_the_cell": {"Hf": 23, "O": 68, "Zr": 11}, "density_g_per_cm3": 8.117, "youngs_modulus_gpa": 145.441, "mean_coordination": 6.382, "mean_bond_length_angstrom": 2.115, "formation_energy_ev_per_atom": -3.709, "static_dielectric_constant": 19.624, "refractive_index": 2.121, "tauc_gap_ev": 5.457, "bulk_modulus_gpa": 135.863, "shear_modulus_gpa": 55.025, "electronic_dielectric_constant": 4.362, "hse06_gap_between_levels_at_gamma_ev": 5.276, "failures": [], "structure_from_the_learned_potential": {"cubic_cell_side_angstrom": 10.845, "positions_angstrom": {"Hf": [[9.896, 7.956, 3.517], [7.797, 6.342, 0.792], [4.655, 6.365, 9.002], [1.498, 2.732, 2.202], [9.513, 1.122, 8.82], [2.138, 4.516, 6.458], [4.366, 3.695, 3.67], [4.473, 3.331, 0.481], [5.868, 5.081, 5.928], [2.351, 6.059, 3.474], [9.321, 3.485, 0.475], [5.469, 7.654, 3.765], [7.705, 4.055, 8.341], [4.537, 0.387, 2.227], [6.26, 1.07, 9.737], [2.171, 8.876, 1.898], [2.435, 7.529, 6.95], [1.947, 5.286, 0.325], [5.318, 8.528, 0.581], [7.977, 8.257, 6.0], [2.731, 10.407, 5.19], [7.53, 1.154, 6.553], [10.441, 6.802, 8.667]], "O": [[0.39, 1.768, 3.474], [6.333, 2.62, 7.218], [0.622, 6.1, 6.875], [0.325, 4.133, 1.293], [1.049, 0.514, 5.771], [0.581, 0.282, 8.649], [3.527, 7.731, 2.975], [4.013, 5.264, 10.592], [7.727, 0.157, 8.401], [7.465, 8.419, 3.946], [8.871, 10.149, 2.376], [3.087, 0.669, 9.512], [2.406, 2.923, 7.898], [1.797, 6.913, 1.41], [5.974, 5.197, 8.043], [8.314, 1.343, 4.634], [5.292, 0.373, 8.06], [1.107, 9.463, 0.19], [7.736, 4.695, 6.275], [3.68, 9.85, 0.83], [6.425, 7.31, 10.159], [9.364, 8.53, 7.67], [4.466, 9.094, 5.069], [5.664, 3.715, 2.03], [9.312, 10.449, 10.305], [4.79, 5.646, 4.027], [0.622, 5.663, 9.828], [8.127, 4.808, 10.241], [9.272, 3.662, 4.377], [6.185, 1.167, 3.145], [6.45, 9.93, 10.521], [0.354, 3.534, 6.152], [10.488, 2.661, 9.743], [2.768, 6.28, 5.452], [6.307, 7.022, 5.576], [4.437, 7.583, 7.392], [2.301, 4.036, 4.322], [2.849, 10.46, 3.207], [6.109, 7.059, 1.822], [1.453, 8.77, 5.577], [0.881, 1.286, 0.881], [4.146, 3.849, 6.128], [1.071, 8.346, 8.344], [3.996, 0.979, 5.825], [6.811, 8.514, 7.742], [5.201, 1.343, 0.597], [2.463, 3.164, 0.088], [3.828, 8.092, 9.963], [8.799, 2.04, 1.692], [3.495, 2.159, 2.489], [2.979, 4.588, 2.092], [5.685, 9.527, 2.494], [7.9, 2.299, 9.848], [0.391, 9.312, 2.658], [9.139, 6.809, 5.173], [6.89, 10.194, 5.768], [6.201, 3.521, 4.557], [8.239, 4.612, 1.897], [9.258, 5.364, 7.945], [9.036, 7.419, 10.088], [9.581, 0.495, 6.772], [3.057, 9.652, 7.388], [9.578, 9.346, 5.134], [5.085, 2.801, 9.447], [2.938, 5.733, 8.056], [0.492, 6.581, 3.741], [8.858, 2.605, 7.403], [9.055, 7.287, 1.9]], "Zr": [[0.06, 9.754, 6.743], [10.361, 1.933, 5.208], [10.393, 10.621, 1.164], [1.597, 1.972, 9.508], [7.934, 8.932, 9.364], [2.435, 9.654, 9.519], [9.707, 5.041, 5.882], [5.14, 9.458, 6.946], [4.3, 2.161, 7.434], [7.432, 10.453, 3.61], [7.658, 3.044, 3.149]]}}, "structure_relaxed_by_dft": {"cubic_cell_side_angstrom": 10.823, "positions_angstrom": {"Hf": [[9.887, 7.929, 3.516], [7.785, 6.325, 0.789], [4.652, 6.364, 8.994], [1.501, 2.745, 2.206], [9.499, 1.119, 8.788], [2.128, 4.493, 6.451], [4.362, 3.665, 3.692], [4.47, 3.332, 0.504], [5.839, 5.08, 5.933], [2.381, 6.046, 3.454], [9.305, 3.473, 0.467], [5.463, 7.631, 3.755], [7.681, 4.046, 8.323], [4.524, 0.386, 2.22], [6.253, 1.069, 9.724], [2.152, 8.868, 1.894], [2.427, 7.493, 6.933], [1.951, 5.283, 0.318], [5.29, 8.505, 0.588], [7.962, 8.236, 5.994], [2.725, 10.382, 5.18], [7.501, 1.157, 6.528], [10.408, 6.792, 8.644]], "O": [[0.369, 1.737, 3.438], [6.312, 2.62, 7.209], [0.629, 6.081, 6.864], [0.331, 4.131, 1.284], [1.044, 0.514, 5.753], [0.584, 0.276, 8.627], [3.538, 7.727, 2.951], [4.02, 5.254, 10.575], [7.708, 0.16, 8.38], [7.46, 8.392, 3.935], [8.819, 10.109, 2.34], [3.096, 0.684, 9.456], [2.395, 2.927, 7.896], [1.803, 6.901, 1.415], [5.952, 5.178, 8.04], [8.29, 1.328, 4.61], [5.288, 0.368, 8.044], [1.093, 9.477, 0.198], [7.711, 4.718, 6.277], [3.667, 9.839, 0.823], [6.392, 7.285, 10.141], [9.345, 8.51, 7.656], [4.451, 9.071, 5.052], [5.675, 3.702, 2.046], [9.293, 10.44, 10.285], [4.766, 5.629, 4.017], [0.62, 5.67, 9.81], [8.106, 4.798, 10.216], [9.238, 3.65, 4.373], [6.149, 1.175, 3.16], [6.426, 9.905, 10.505], [0.36, 3.513, 6.122], [10.462, 2.673, 9.697], [2.768, 6.249, 5.438], [6.294, 7.016, 5.566], [4.434, 7.553, 7.368], [2.294, 4.003, 4.298], [2.837, 10.444, 3.196], [6.111, 7.042, 1.826], [1.453, 8.749, 5.562], [0.901, 1.31, 0.858], [4.129, 3.83, 6.109], [1.067, 8.327, 8.324], [3.99, 0.98, 5.811], [6.796, 8.498, 7.734], [5.208, 1.347, 0.606], [2.468, 3.173, 0.095], [3.801, 8.079, 9.939], [8.801, 2.015, 1.681], [3.497, 2.162, 2.464], [2.995, 4.575, 2.082], [5.676, 9.506, 2.49], [7.89, 2.299, 9.823], [0.377, 9.312, 2.664], [9.127, 6.793, 5.164], [6.874, 10.162, 5.759], [6.206, 3.527, 4.571], [8.227, 4.591, 1.887], [9.255, 5.328, 7.94], [9.006, 7.398, 10.065], [9.548, 0.492, 6.751], [3.052, 9.63, 7.364], [9.556, 9.335, 5.117], [5.079, 2.79, 9.435], [2.933, 5.713, 8.049], [0.513, 6.566, 3.735], [8.828, 2.598, 7.364], [9.056, 7.256, 1.894]], "Zr": [[0.058, 9.733, 6.726], [10.333, 1.913, 5.186], [10.357, 10.639, 1.186], [1.588, 1.977, 9.521], [7.919, 8.932, 9.352], [2.412, 9.646, 9.488], [9.688, 5.02, 5.877], [5.13, 9.435, 6.927], [4.28, 2.151, 7.448], [7.409, 10.421, 3.599], [7.629, 3.036, 3.14]]}}, "run_times": ["melt and quench on the learned potential PET-MAD-S 1.6 (with VASP's single points, to correct its pressure), 6 runs (99 to 102 atoms): 6,567 to 11,478 s each on 4 vCPUs (AMD EPYC).", "r²SCAN+rVV10 relaxation in VASP, 6 runs (99 to 102 atoms): 400 to 1,282 s each on 16 vCPUs (AMD EPYC, Intel Xeon).", "r²SCAN response to a field in VASP, 4 runs (99 to 102 atoms): 1,386 to 2,286 s each on 16 vCPUs (AMD EPYC).", "r²SCAN+rVV10 force constants in VASP, 4 runs (99 to 102 atoms): 801 to 1,277 s each on 16 vCPUs (AMD EPYC).", "r²SCAN+rVV10 elastic constants in VASP, 6 runs (99 to 102 atoms): 949 to 1,501 s each on 16 vCPUs (AMD EPYC, Intel Xeon).", "HSE06 levels in VASP, 4 runs (99 to 102 atoms): 182 to 296 s each on 16 vCPUs (AMD EPYC, Intel Xeon).", "r²SCAN optical spectrum in VASP, 4 runs (99 to 102 atoms): 614 to 939 s each on 16 vCPUs (AMD EPYC)."]}